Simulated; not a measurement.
{"formula": "TaNiSe3", "space_group": "Ama2", "property": "orbital make-up of the electronic states", "method": {"name": "r²SCAN+rVV10, with Löwdin's projections of the states", "program": "our DFT code", "known_error": "In our tests on 61 crystals, our DFT code and VASP agreed within 0.05 eV on a centre and 1 point on a share nine times in ten, but another choice of orbitals often changes a share by 10 to 60% of itself, and typically moves a centre by 0.1 eV, or by 0.3 for an early metal's d and 0.7 for a metal's p."}, "notes": ["Our DFT code projects the states on free atoms' orbitals, made orthogonal by Löwdin's method, and our own script averages over energy, so counts and shares are approximate.", "A shell's centre is the mean energy of the middle 80% of its filled states, over all its element's atoms, and its marks are the means around their 10% and 90% points. Its count includes its share of the bonds, so a formally empty shell has one too.", "Energies are from the Fermi level, and states are counted down to −12 eV, or −17 for Ta 5d and Se 4p. A shell may have gaps between its marks, so its centre is a mean and needn't be a level. Weight in a distant band can pull a mark far out, and the centre too.", "Densities of states are of both spins, and are converged to about 5%, except beside narrow peaks and in dips. Those at the Fermi level are averaged over about 0.1 eV, so beside a steep edge they take in its tail.", "The rest of the states lies in shells that aren't named, such as most elements' outer s, or in no orbital, as between the atoms. Most metals' empty p shells aren't projected on, so their neighbours' counts and shares take in part of that weight.", "These states are calculated without spin–orbit coupling, which would split Se 4p and Ta 5d."], "values": {"filled_shells": {"Ni 3d": {"electrons_per_atom": 8.7, "centre_eV": -1.99, "lower_mark_eV": -3.9, "upper_mark_eV": -0.6}, "Ta 5d": {"electrons_per_atom": 3.9, "centre_eV": null, "lower_mark_eV": null, "upper_mark_eV": -0.9}, "Se 4p": {"electrons_per_atom": 4.4, "centre_eV": -3.46, "lower_mark_eV": -5.7, "upper_mark_eV": -0.9}}, "states_at_the_fermi_level_per_eV_per_atom": 0.49, "mean_states_per_eV_per_atom_in_ranges_from_the_fermi_level": {"−1.5 to 0 eV": 0.81, "−0.3 to 0 eV": 0.56, "0 to 0.3 eV": 0.46, "0 to 1.5 eV": 0.3}, "shares_at_the_fermi_level_percent": {"Se 4p": 42, "Ni 3d": 39, "Ta 5d": 15, "the rest": 4}, "states_at_the_fermi_level_per_eV_per_atom_of_its_element": {"Ni 3d": 0.95, "Ta 5d": 0.38, "Se 4p": 0.35}}, "structure": {"cell": {"a": 3.49, "b": 21.602, "c": 5.964}, "sites": [["Ni", "4b", 0.25, 0.1319, 0], ["Ta", "4b", 0.25, 0.3359, 0.1672], ["Se", "4b", 0.25, 0.122, 0.3912], ["Se", "4b", 0.25, 0.2327, 0.8649], ["Se", "4b", 0.25, 0.4312, 0.3978]], "relaxed_in": "r²SCAN+rVV10", "starting_structure": "a calculated one from the Alexandria database"}, "ground_state": {"method": "r²SCAN+rVV10", "program": "our DFT code", "energy_above_hull_meV_per_atom": 102, "magnetic_order": "none"}, "notes_on_the_results": {"notes": ["Part of Ta 5d lies far down, among the s bands, which pull its lower mark down to −9.0 eV, and can pull its centre too, which comes out at −3.37 eV, so neither is given as a value.", "Within 1.5 eV of the Fermi level the density of states, per eV and atom and averaged over about 0.1 eV, is highest (0.99) at the lower end of that range. Within 1.5 eV of the Fermi level it is lowest (0.17) at +0.70 eV."]}, "run_times": {"this_property": ["Our DFT code, r²SCAN+rVV10 single point with density of states (10 atoms, 360 k-points, 2,736-point k-mesh for the density of states): 1.9 min on 16 vCPUs (Intel Xeon)."]}}